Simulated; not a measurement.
{"formula": "KCdCo2Cl8", "space_group": "P-1", "property": "relaxed structure and formation energy", "method": {"name": "r²SCAN+U+rVV10 (U = 2.3 eV on Co)", "program": "dft", "known_error": "On oxides and halides with a U in our tests, it missed measured formation enthalpies by 0.03 eV per atom and volumes by 2% on average. Its competing phases and elements may have used any of our builds. Put on one zero, their energies agreed within 0.13 meV per atom in nine of ten, but about one magnetic run in fifty ended in another state."}, "notes": ["A learned potential took the relaxation's first steps, and DFT finished it. No distortion of lower symmetry was looked for, except any that an order of spins or orbitals brings, so the crystal may be unstable against one.", "The hull is built from a list of measured and predicted phases of these elements, in the same method. Most of those were relaxed by a learned potential and then loosely by DFT, which in a few left the potential's cell as it was.", "The energies of the metals with a U, and of O₂, F₂ and Cl₂, each have a shift that is fitted to measured formation enthalpies.", "A label such as Cl1 counts that element's sites, in the structure's order.", "The formation energy is relative to bcc K, hcp Cd, Co's fitted energy and Cl₂'s fitted energy.", "Our list of phases has no other structure of this formula, so none was compared.", "Its gap is called direct or indirect in the zone of the magnetic cell, which is twice as large as the crystal's primitive cell and folds its bands.", "In our tests on five chlorides and bromides, the gap in r²SCAN with a U was up to 1.5 eV too narrow.", "r²SCAN+U+rVV10 can choose the wrong magnetic order, or give one to a crystal that really has none."], "caution": "Some of these results are doubtful; see the notes after them.", "values": {"formation_energy_eV_per_atom": -1.165, "energy_above_hull_meV_per_atom": 99, "band_gap_eV": 0.15, "gap_is_direct": false, "least_direct_gap_eV": 0.21, "density_g_per_cm3": 3.07, "volume_Å3_per_atom": 24.96, "magnetic_order": "antiferromagnetic", "kind_of_order_is_decided_in_this_method": false, "net_moment_μB_per_formula_unit": 0.0, "dimensions_of_bonding": 3, "is_polar": false, "nearest_neighbours_Å": {"Co–Cl": 2.2, "Cd–Cl": 2.6, "K–Cl": 3.41}, "neighbours": {"K": "12 Cl at 3.41 to 3.86 Å [KCl₁₂ cuboctahedron]", "Cd": "6 Cl (2 at 2.60, 2 at 2.62 and 2 at 2.65 Å) [CdCl₆ octahedron]", "Co": "4 Cl (1 at 2.20, 2 at 2.24 and 1 at 2.25 Å) [CoCl₄ tetrahedron, angles 104 to 114°]", "Cl1, Cl2 and Cl4": "1 Co at 2.24 to 2.25 Å, 1 Cd at 2.60 to 2.65 Å (Co–Cl–Cd 118 to 122°) and 1 K at 3.41 to 3.63 Å", "Cl3": "1 Co at 2.20 Å and 3 K (1 at 3.48, 1 at 3.54 and 1 at 3.86 Å)"}, "lowest_mixture_of_other_formulas": [{"formula": "CoCl2", "space_group": "R-3m", "share_of_atoms": 0.5, "formation_energy_eV_per_atom": -1.06, "structure_is_from": "the Materials Project"}, {"formula": "KCdCl3", "space_group": "Pnma", "share_of_atoms": 0.208, "formation_energy_eV_per_atom": -1.751, "structure_is_from": "the Materials Project"}, {"formula": "KCl3", "space_group": "Pnma", "share_of_atoms": 0.167, "formation_energy_eV_per_atom": -1.197, "structure_is_from": "our own calculations"}, {"formula": "CdCl2", "space_group": "R-3m", "share_of_atoms": 0.125, "formation_energy_eV_per_atom": -1.354, "structure_is_from": "the Materials Project"}], "energy_above_that_mixture_meV_per_atom": 99}, "structure": {"cell": {"a": 6.207, "b": 6.309, "c": 9.366, "alpha": 71.87, "beta": 73.12, "gamma": 60.63}, "sites": [["K", "1a", 0, 0, 0], ["Cd", "1h", 0.5, 0.5, 0.5], ["Co", "2i", 0.2485, 0.2411, 0.253], ["Cl", "2i", 0.1151, 0.7858, 0.6764], ["Cl", "2i", 0.2062, 0.5748, 0.319], ["Cl", "2i", 0.3453, 0.2971, 0.0026], ["Cl", "2i", 0.4313, 0.115, 0.6643]], "relaxed_in": "r²SCAN+U+rVV10 (U = 2.3 eV on Co)", "before_relaxation": {"source": "a calculated one from the Alexandria database", "space_group": "R-3", "cell": {"a": 6.397, "c": 27.992}, "sites": [["K", "3a", 0, 0, 0], ["Cd", "3b", 0, 0, 0.5], ["Co", "6c", 0, 0, 0.2472], ["Cl", "6c", 0, 0, 0.325], ["Cl", "18f", 0.001, 0.3382, 0.5566]]}}, "notes_on_the_results": {"notes": ["The lowest orders that were compared lie within 1 meV per magnetic atom of each other, so in this method the crystal would order only below about 10 K, if at all, unless other pairs of spins couple more strongly.", "The crystal's relaxation began in space group R-3 with 12 atoms in the primitive cell, and didn't keep that symmetry.", "Through its 6 Cl, Cd shares corners with 6 Co. Through its 4 Cl, Co shares corners with 3 Cd. That count leaves out K.", "The magnetic order is undecided, since the lowest states are too close to rank with confidence.", "Occupations of the d shells' natural orbitals, out of 1 for each spin, with U = 2.3 eV on Co: Co, majority 1.00 × 4, 0.99 and minority 0.99, 0.80, 0.17, 0.15, 0.13.", "The electrons with a U may settle in several states, and this is the lowest that a search found in this cell."]}, "run_times": {"relaxation_and_ground_state": ["The learned potential PET-OMat, first guess at the structure, which DFT may not use (12 atoms): 13 s on 4 vCPUs (AMD EPYC).", "r²SCAN+U+rVV10 single point (12 atoms, 32 k-points, spin-polarised): 1.9 min on 4 vCPUs (Intel Xeon).", "r²SCAN+U+rVV10 search for the lowest filling of the orbitals, 3 runs (spin-polarised, light settings): from 85 s (24 atoms, 6 k-points) to 11 min (12 atoms, 16 k-points) on 4 vCPUs (Intel Xeon), summing to 18 min.", "r²SCAN+U+rVV10 single point, 3 runs (12 atoms, 32 k-points, spin-polarised): 60 s to 3.5 min each on 4 vCPUs (Intel Xeon), summing to 6.7 min.", "r²SCAN+U+rVV10 single point, 40 runs: from 7 s (12 atoms, 75 k-points, light settings) to 3.0 min (24 atoms, 192 k-points, spin-polarised) on 16 vCPUs (Intel Xeon), summing to 26 min.", "r²SCAN+U+rVV10 relaxation, 3 runs (12 atoms, spin-polarised): from 45 s (140 k-points, 2 steps) to 2.8 min (196 k-points, 9 steps) on 16 vCPUs (Intel Xeon), summing to 4.9 min.", "r²SCAN+U+rVV10 single point with band energies, 3 runs (24 atoms, 192 k-points, spin-polarised): from 92 s (bands at 15 k-points) to 4.4 min (bands at 140 k-points) on 16 vCPUs (Intel Xeon), summing to 7.7 min.", "Together these used 12 vCPU-hours."]}}